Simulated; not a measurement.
{"formula": "Sr2W3O10", "space_group": "C2/m", "property": "a calculation that gave no result", "of": {"calculation": "the spins' linear response", "settings": {"transition": "Néel", "functional": "r2SCAN"}}, "method": {"name": "the spins' linear response, for the crystal as relaxed in r²SCAN+U (U = 3 eV on W)", "program": "dft"}, "notes": ["The remaining notes are on the crystal's structure and ground state.", "The gap in r²SCAN+U may be too narrow, but a U on Mo or W can also open a gap in a crystal that is really a metal.", "The magnetic orders were compared without spin–orbit coupling, which is strong on W, and can change which is lowest.", "r²SCAN+U can choose the wrong magnetic order, or give one to a crystal that really has none.", "A U can give moments to a compound with one d electron that really has none, as it does the metal SrVO₃, and VO₂, whose ions really pair."], "caution": "The crystal's structure or ground state is in some doubt; see the notes after the results.", "structure": {"cell": {"a": 18.384, "b": 5.982, "c": 7.669, "beta": 113.24}, "sites": [["Sr", "4i", 0.1024, 0, 0.7175], ["Sr", "4i", 0.2042, 0, 0.3281], ["W", "4g", 0, 0.2495, 0], ["W", "4i", 0.3123, 0, 0.9637], ["W", "4i", 0.4154, 0, 0.5145], ["O", "4e", 0.25, 0.25, 0], ["O", "4h", 0, 0.2881, 0.5], ["O", "4i", 0.0194, 0, 0.1817], ["O", "4i", 0.2682, 0, 0.7126], ["O", "4i", 0.3715, 0, 0.2455], ["O", "4i", 0.4736, 0, 0.7961], ["O", "8j", 0.1071, 0.2598, 0.0299], ["O", "8j", 0.1453, 0.2656, 0.4829]], "relaxed_in": "r²SCAN+U (U = 3 eV on W)", "starting_structure": "a calculated one from the Alexandria database"}, "ground_state": {"method": "r²SCAN+U", "program": "dft", "energy_above_hull_meV_per_atom": 86, "magnetic_order": "antiferromagnetic"}, "notes_on_the_results": {"notes": ["The calculation in r²SCAN gave no ordering temperature. The response leaves out the U with which the crystal was relaxed. In this calculation its electrons settled in a metallic state, which is probably not their lowest, so there are no values.", "The remaining notes are on the crystal's structure and ground state.", "A U works against bonds between atoms of Mo or W, and favours moments in their place. In this crystal, atoms of Mo or W have moments, and their polyhedra share edges or faces. Not all such neighbours really bond. But if these do, their moments, their couplings and the gap may be false, and a form with shorter bonds may be more stable. An oxide may also seem much more stable than it is: of 36 with such moments, the U lowered the energy above the hull in 28, and by over 100 meV per atom in 11."]}, "run_times": {"this_calculation": ["r²SCAN single point (30 atoms, 48 k-points, spin-polarised, light settings): 71 s on 16 vCPUs (AMD EPYC)."]}}